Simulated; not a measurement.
{"formula": "Pb3ZrTi2O9", "space_group": "Pmm2", "property": "refractive index and optical absorption", "method": {"name": "r²SCAN by independent particles, moved to HSE06's gap, without excitons, local fields, phonons or spin–orbit coupling", "program": "dft", "known_error": "In our tests on 54 crystals with direct gaps over 1.2 eV, it missed the refractive index measured below the gap by 3% on average, while Abbe numbers were about a quarter too high, and absorption near the edge was often only half the measured."}, "notes": ["If p, d or f levels of Pb form a band edge, spin–orbit coupling mixes them, which can brighten a weak or forbidden transition, though not one that parity forbids, and can shrink the spread between polarisations.", "The onsets share the error of HSE06's gap. In our tests on 25 oxides of early transition metals to which it gave 2 to 4 eV, HSE06 missed the measured gap, mostly an edge of absorption, by 0.4 eV on average, and was usually too wide.", "Coordinates of k are in the reciprocal axes of the conventional cell.", "The remaining notes are on the crystal's structure and ground state.", "The gap in r²SCAN is typically 20 to 30% too narrow, by our tests."], "values": {"refractive_index_at_long_wavelengths": 2.33, "electronic_permittivity": 5.43, "refractive_index_at_589_nm": 2.41, "refractive_index_at_589_nm_by_polarisation": {"along a": 2.4, "along b": 2.42, "along c": 2.41}, "birefringence_at_long_wavelengths": 0.013, "birefringence_at_589_nm": 0.014, "abbe_number": 23, "onset_of_direct_absorption_at_1_per_μm_eV": 4.13, "onset_above_band_gap_eV": 0.74, "onset_of_direct_absorption_at_10_per_μm_eV": 4.62, "direct_absorption_at_589_nm_per_μm": 0, "efficiency_of_an_ideal_solar_cell_0.5_μm_thick_by_direct_absorption_percent": 0.0}, "structure": {"cell": {"a": 3.966, "b": 11.793, "c": 4.366}, "sites": [["Pb", "1a", 0, 0, 0], ["Pb", "2g", 0, 0.3251, 0.001], ["Zr", "1d", 0.5, 0.5, 0.5586], ["Ti", "2h", 0.5, 0.1622, 0.5511], ["O", "1b", 0, 0.5, 0.661], ["O", "1c", 0.5, 0, 0.6528], ["O", "1d", 0.5, 0.5, 0.1112], ["O", "2g", 0, 0.1626, 0.6436], ["O", "2h", 0.5, 0.163, 0.1515], ["O", "2h", 0.5, 0.3231, 0.6486]], "relaxed_in": "r²SCAN", "starting_structure": "a calculated one from the Materials Project"}, "ground_state": {"method": "r²SCAN", "program": "dft", "energy_above_hull_meV_per_atom": 23, "magnetic_order": "none"}, "notes_on_the_results": {"notes": ["Every transition is moved up by 0.96 eV, which makes the least direct gap 3.62 eV, as in HSE06. The band gap in HSE06 is 3.39 eV, and without phonons nothing is absorbed between the two.", "The transition across r²SCAN's least direct gap, at the zone-boundary point k = (0, 0.5, 0), is forbidden or nearly so: its Kane energy 2|p|²/m is under 0.01 eV. The first transition at that point whose mean Kane energy is 1 eV or more lies 0.71 eV higher.", "Direct absorption that is under 1 per μm, but can still matter in a thick piece, begins at the least direct gap of 3.62 eV.", "Some polarisation reaches 1 per μm at 4.10 eV, and at 4.18 eV all of them do, a spread of 0.09 eV. By axis, it is first reached at 4.10 eV along a, 4.16 eV along b and 4.18 eV along c.", "Up to 11 eV, the mean ε₂, smoothed, has a peak of 10 at 8.1 eV.", "Spin–orbit coupling, which is left out, narrows the band gap by 0.15 eV, but hardly changes the least direct one."]}, "run_times": {"this_property": ["HSE06 single point with band energies (15 atoms, 50 k-points, bands at 5 k-points): 67 s on 16 vCPUs (AMD EPYC).", "r²SCAN single point with independent-particle optics, 2 runs (15 atoms, 100 k-points): 32 s (1 k-point for the optics, 39 empty bands) and 8.8 min (60 empty bands) on 4 vCPUs (AMD EPYC).", "Together these used 55 vCPU-minutes."]}}